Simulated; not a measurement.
{"formula": "Co2Al", "space_group": "Cmmm", "property": "electric field gradients and quadrupole couplings", "method": {"name": "r²SCAN", "program": "dft", "known_error": "In our tests on 74 crystals, none a known magnet or with a U, 83 quadrupole couplings lay typically 10% from the measured ones, but small ones can be far off, and in four salts with nearly degenerate d orbitals Fe's Mössbauer splittings were mostly 1.6 to 3 times too large."}, "notes": ["The gradients are for atoms at rest. Vzz is the tensor's principal value of largest size. A coupling is the size of eQVzz/h, for the isotope's tabulated quadrupole moment Q (Stone, IAEA, INDC(NDS)-0833, 2021). A site's number counts its element's sites in the structure's order.", "The gradients are those of the magnetic state, whose order, uneven filling of the orbitals or slight distortion can give a site a gradient or an asymmetry that the structure's symmetry forbids. Where it makes a site's atoms differ, the largest is given. An NQR line leaves out the hyperfine field of that order, which would split it.", "The remaining notes are on the crystal's structure and ground state.", "r²SCAN puts the magnetic metals Cr, Fe and Co too low in energy beside many of their compounds, so one that has been made can seem unstable, most of all where that element is among its competing phases.", "r²SCAN can give a metal moments that are too large, or that the real one lacks, and can choose the wrong order."], "caution": "Some of these results are doubtful; see the notes after them.", "structure": {"cell": {"a": 4.005, "b": 12.066, "c": 2.838}, "sites": [["Co", "2a", 0, 0, 0], ["Co", "2c", 0.5, 0, 0.5], ["Co", "4i", 0, 0.3388, 0], ["Al", "4j", 0, 0.1688, 0.5]], "relaxed_in": "r²SCAN", "starting_structure": "a calculated one from the Alexandria database"}, "values": {"sites": {"Co1": {"Vzz_1e21_V_per_m2": -2.93, "asymmetry": 0.28, "isotope": "59Co", "quadrupole_coupling_size_MHz": 29.7, "highest_NQR_line_MHz": 6.32}, "Co2": {"Vzz_1e21_V_per_m2": 1.19, "asymmetry": 0.29, "isotope": "59Co", "quadrupole_coupling_size_MHz": 12.1, "highest_NQR_line_MHz": 2.58}, "Co3": {"Vzz_1e21_V_per_m2": -1.72, "asymmetry": 0.73, "isotope": "59Co", "quadrupole_coupling_size_MHz": 17.5, "highest_NQR_line_MHz": 3.54}, "Al": {"Vzz_1e21_V_per_m2": -0.3, "asymmetry": 0.21, "Vzz_axis": "along a", "isotope": "27Al", "quadrupole_coupling_size_MHz": 1.08, "highest_NQR_line_MHz": 0.322}}}, "ground_state": {"method": "r²SCAN", "program": "dft", "energy_above_hull_meV_per_atom": 30, "magnetic_order": "ferromagnetic"}, "notes_on_the_results": {"notes": ["By Löwdin's projections, Al's p orbital along the axis of Vzz holds 0.89 electrons, and the two across it 0.85 each on average. These counts move charge from anions to cations, so they compare only between sites with like neighbours, and to about 0.03 electron. In our tests an imbalance of under 0.2 electron followed the gradient poorly.", "At Co1, Co2 and Co3, a coarser mesh of k-points may change the gradient by up to a quarter, or by 0.04 × 10²¹ V/m² where it is small."]}, "run_times": {"this_property": ["r²SCAN single point with electric field gradients, 2 runs (6 atoms, spin-polarised): 32 s (2,688 k-points) and 78 s (5,700 k-points) on 16 vCPUs (AMD EPYC).", "r²SCAN single point (6 atoms, 1,152 k-points, spin-polarised): 73 s on 4 vCPUs (AMD EPYC).", "Together these used 34 vCPU-minutes."]}}